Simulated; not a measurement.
{"formula": "Ca2Pd3In", "space_group": "R-3m", "property": "surface energy and work function", "of": {"face": "(1 0 -1 1)", "termination": "half a plane of Pd, with Ca at 0.59 Å beneath it as cut"}, "method": {"name": "r²SCAN on a slab", "program": "dft", "known_error": "In our r²SCAN tests, work functions were 0.2 eV too low on average and up to 0.7 (37 faces of 16 crystals), and five elements' mean surface energies within 21% of measurement; compounds' are untested."}, "notes": ["The surface stress is rough: in our test on one face of a metal, it went from 0.8 to 1.9 N/m with the mesh and the thickness.", "The cut leaves half of one plane on each side, and a face that ends in a whole plane can have very different values.", "The cut breaks 26.6 Ca–Pd (3.14 to 3.29 Å), 11.4 Ca–Ca (3.27 to 3.46 Å), 7.6 Ca–In (3.34 Å), 7.6 Pd–Pd (2.86 Å) and 3.8 Pd–In (2.71 Å) bonds per nm², for the two new faces together.", "The slab is bare and stoichiometric. A learned potential (PET-OMat) chose its cut and starting positions, from which r²SCAN relaxed it. A reconstruction may have been missed, and no other thickness was tried."], "caution": "Some of these results are doubtful; see the notes after them.", "values": {"surface_energy_J_per_m2": 1.01, "work_function_eV": 2.9, "tensile_surface_stress_averaged_over_directions_N_per_m": 0.9, "outer_atoms_move_out_from_slab_middle_A": {"Pd": -0.15}}, "structure": {"cell": {"a": 5.712, "c": 12.905}, "sites": [["Ca", "6c", 0, 0, 0.3733], ["Pd", "9d", 0.5, 0, 0.5], ["In", "3a", 0, 0, 0]], "relaxed_in": "r²SCAN", "starting_structure": "a calculated one from the Alexandria database", "slab": {"atoms": 36, "thickness_A": 13.9, "surface_cell": {"a": 5.71, "b": 9.21, "gamma": 90.0}}}, "ground_state": {"method": "r²SCAN", "program": "dft", "energy_above_hull_meV_per_atom": 0, "magnetic_order": "none"}, "notes_on_the_results": {"notes": ["Relaxing moves Ca atoms by up to 1.3 Å, so the values are of a face that has rearranged, and may no longer end as it was cut.", "Another cut of this face gives 1.05 J/m², as the mean of its two sides."]}, "run_times": {"this_property": ["The learned potential PET-OMat, first guess at the structure, which DFT may not use (6 atoms): 6 s on 4 vCPUs (Intel Xeon).", "The learned potential PET-OMat, screening and relaxations of candidate slabs, 3 runs (at most 112 atoms): from 37 s (1 face) to 2.6 min (12 faces) on 16 vCPUs (Intel Xeon), summing to 3.9 min.", "r²SCAN relaxation in a fixed cell, 6 runs (cell with vacuum): from 25 s (24 atoms, 49 k-points, 4 steps) to 77 s (48 atoms, 28 k-points, 4 steps) on 16 vCPUs (AMD EPYC), summing to 4.9 min.", "r²SCAN single point, 9 runs: from 22 s (24 atoms, 100 k-points, cell with vacuum) to 83 s (48 atoms, 60 k-points, cell with vacuum) on 16 vCPUs, summing to 7.2 min.", "r²SCAN single point, 3 runs (6 atoms): from 32 s (1,500 k-points) to 82 s (1,700 k-points) on 4 vCPUs (AMD EPYC), summing to 2.6 min.", "Together these used 4.5 vCPU-hours.", "These runs were for 6 cuts of its faces together."]}}